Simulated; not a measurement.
{"formula": "SrAlF5", "space_group": "P2_12_12_1", "property": "Bader charges", "method": {"name": "r²SCAN, with Bader's analysis of the density", "program": "our DFT code", "known_error": "In our tests on over 100 crystals, our DFT code's and VASP's mean charges of an element differed by 0.01 e in the median, and by about 0.3 e at most, in perchlorates, where our DFT code's match a calculation with all the electrons."}, "notes": ["A Bader charge is not an oxidation state: in a salt it's usually smaller, and in an alloy it also counts how the atoms share the space.", "Our own script averages the atoms' charges, and gives any maximum of the density on a bond between two like atoms of a non-metal or metalloid to those atoms.", "The remaining notes are on the crystal's structure and ground state.", "The gap of a halide in r²SCAN is typically 25 to 35% too narrow, by our tests."], "values": {"mean_charges_e": {"Sr": 1.76, "Al": 2.64, "F": -0.88}, "mean_basin_volumes_Å3": {"Sr": 16.4, "Al": 3.0, "F": 13.3}}, "structure": {"cell": {"a": 4.859, "b": 5.343, "c": 13.197}, "sites": [["Sr", "4a", 0.237, 0.1539, 0.3439], ["Al", "4a", 0.1925, 0.147, 0.0884], ["F", "4a", 0.036, 0.8468, 0.4916], ["F", "4a", 0.0565, 0.8799, 0.027], ["F", "4a", 0.0779, 0.6448, 0.3181], ["F", "4a", 0.1099, 0.0419, 0.6724], ["F", "4a", 0.1829, 0.5766, 0.646]], "relaxed_in": "r²SCAN", "starting_structure": "a guess, made by putting other elements into another crystal's structure, and relaxing or resizing it with learned potentials"}, "ground_state": {"method": "r²SCAN", "program": "our DFT code", "energy_above_hull_meV_per_atom": 10, "magnetic_order": "none"}, "notes_on_the_results": {"notes": ["The remaining notes are on the crystal's structure and ground state.", "The crystal lies 10 meV per atom above another structure of this formula, a measured one (COD 1545625) in space group P2_1/c."]}, "run_times": {"this_property": ["Our DFT code, r²SCAN single point with Bader charges (28 atoms, 120 k-points): 17 s on 16 vCPUs (AMD EPYC)."]}}